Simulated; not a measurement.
{"formula": "Hf2MoAl3", "space_group": "R-3m", "property": "optical response and colour of a metal", "method": {"name": "r²SCAN", "program": "dft", "known_error": "In our tests on 21 metals, its reflectance near 633 nm missed the measured one by 4 percentage points in the median, but by 19 to 28 in copper, TiN and AuAl₂, and in an earlier test by 38 in VN."}, "notes": ["The spectrum is that of independent particles, without local fields or spin–orbit coupling. The free electrons' damping isn't calculated, but taken as 0.1 eV. The transitions between bands are smeared by 0.1 eV, and their lifetimes, which would smooth peaks and dips, are left out.", "A reflectance is a flat surface's at normal incidence, and the colour is that of its mirror reflection in daylight. They and ε are means over polarisations. The film is free-standing and has that mean ε, and the sunlight is AM1.5G. The sphere is far smaller than the wavelength, and a value for a range is a mean over photon energy. The dip is the lowest clear local minimum from 390 to 750 nm, and its place is only rough.", "The lowest plasmon is taken as the first energy at which ε₁ rises through zero with an ε₂ under 2, or under 5 if that zero is sharp. The strongest peak of energy loss can lie far higher. Over 8 eV ε₁ often grazes zero, so the plasmon can be many eV wide, and another zero could have counted. Its energy hasn't been tested against measurement."], "structure": {"cell": {"a": 5.264, "c": 13.078}, "sites": [["Hf", "6c", 0, 0, 0.3715], ["Mo", "3a", 0, 0, 0], ["Al", "9d", 0.5, 0, 0.5]], "relaxed_in": "r²SCAN", "starting_structure": "a calculated one from the Alexandria database"}, "values": {"unscreened_plasma_energy_of_free_electrons_eV": 3.85, "least_unscreened_plasma_energy_over_polarisations_eV": 3.32, "polarisation_of_plasmon_and_onset": "along c", "lowest_plasmon_eV": 17.83, "interband_onset_eV": null, "reflectance_percent": {"450 nm": 49, "550 nm": 49, "633 nm": 53, "650 nm": 53}, "permittivity_at_633_nm": {"ε1": -0.26, "ε2": 19}, "dip_in_reflectance": {"wavelength_nm": 480, "reflectance_percent": 46}, "interband_ε2": {"0.5 eV": 52, "0.75 eV": 53, "1 eV": 39, "1.25 eV": 31, "1.5 eV": 23, "2 eV": 19, "3 eV": 17, "5 eV": 7.1}, "plasmonic_quality_−ε1/ε2_at_633_nm": 0.01, "colour_CIELAB": {"L*": 76, "a*": 4, "b*": 1, "C*": 4}, "sunlight_absorbed_by_an_opaque_piece_percent": 43, "daylight_through_a_10_nm_film_percent": 27, "width_of_hyperbolic_range_eV": 0.0, "absorption_of_a_small_sphere_in_water_um2_per_um3": {"400 to 700 nm": 14, "700 to 1350 nm": 5.6}, "mean_interband_ε2_from_800_to_2500_nm": 39}, "ground_state": {"method": "r²SCAN", "program": "dft", "energy_above_hull_meV_per_atom": 0, "magnetic_order": "none"}, "notes_on_the_results": {"notes": ["The free electrons' plasma energy is 3.85 eV (3.3 across c and 4.7 along c). The plasmon is given for light polarised along c, where the crystal conducts best. That polarisation's ε₁ first rises through zero at 0.82 eV, but with an ε₂ of 28 that is too damped to count as a plasmon. The lowest zero that is sharp, or has little loss, is the plasmon at 17.83 eV.", "Up to 8 eV, the mean ε₂ of the transitions between bands has a local peak of 11 at 6.9 eV. For light polarised along c, the ε₂ of the transitions between bands is already over 1 at 0.3 eV, the lowest energy that is looked at, so no onset is given. A clear window, in which it stays under 1 just above the plasmon, is looked for only where the plasmon lies under 5 eV.", "At 633 nm, by axis, ε is 0.47 + 19i across c and −1.7 + 21i along c. Depending on the polarisation, it reflects 52% across c and 56% along c, a contrast of 4 points.", "The absorption of a small sphere of it in water has no strong, clear peak between 0.5 and 5 eV, but rises to 51 μm² per μm³ by 5 eV. The sphere's plasmon needs ε₁ near −3.5 and a small ε₂.", "From 4.10 eV to 4.61 eV, ε₁ is negative for one polarisation and positive for another, and that is the widest of several such stretches. But to count as hyperbolic it has to be larger in size than ε₂ in both, and no such range is 0.05 eV wide. Within that stretch it comes nearest at 4.23 eV, where ε is −1.1 + 8.4i across c and 1.1 + 7.8i along c."]}, "run_times": {"this_property": ["r²SCAN single point with independent-particle optics (6 atoms, 8×8×8 k-mesh, 86 bands, k·p interpolation between the k-points): 58 s on 4 vCPUs (AMD EPYC)."]}}